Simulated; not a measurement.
{"formula": "V3Pt", "space_group": "Pm-3n", "property": "dilute substitutional solute", "of": {"solute": "Cu"}, "method": {"name": "r²SCAN supercell, relaxed in a fixed cell and corrected for its strain", "program": "dft", "known_error": "In pure non-magnetic metals, plain r²SCAN missed 22 measured heats of solution by 0.13 eV on average and up to 0.5, 32 changes of volume by 0.6 Å³ and up to 3.8, with transition metals' the worst, and 18 bindings with a vacancy by 0.07 eV and up to 0.2, and all three heats at saturation were 0.3 to 0.7 eV too high; no compound was checked; no magnet was checked in this functional."}, "notes": ["One atom of Cu took the place of one of V or Pt in an antiferromagnetic supercell of 64 atoms that repeats every 9.6 Å, and the atoms were relaxed in the fixed cell. Each of three unlike sites was calculated.", "The values leave out spin–orbit coupling.", "The remaining notes are on the crystal's structure and ground state.", "r²SCAN can give a metal moments that are too large, or that the real one lacks, and can choose the wrong order."], "caution": "Some of these results are doubtful; see the notes after them.", "structure": {"cell": {"a": 4.794}, "sites": [["V", "6c", 0.25, 0, 0.5], ["Pt", "2a", 0, 0, 0]], "relaxed_in": "r²SCAN", "starting_structure": "a measured one from the Crystallography Open Database"}, "values": {"heat_of_solution_from_its_element_eV": null, "heat_of_solution_at_saturation_eV": null, "change_of_volume_Å3_per_solute_atom": null}, "ground_state": {"method": "r²SCAN", "program": "dft", "energy_above_hull_meV_per_atom": 0, "magnetic_order": "antiferromagnetic"}, "notes_on_the_results": {"notes": ["With the Cu on V, a check fails. It changes the moments of atoms over 5.3 Å away by up to 0.4 μB, so the supercell has left the crystal's magnetic state. So the numbers below are only as calculated, and none counts as a value.", "Its heat of solution on V is 0.56 eV, counted from fcc Cu (space group Fm-3m). That is for the growth of the host that favours the solute most, with a chemical potential, counted from the element at 0 K, of −0.31 eV for V, in equilibrium with solid VPt from the Materials Project. The heat would be 0.65 eV on V and 0.65 eV on Pt, in the growth that favours each. So those differences needn't be site preferences. The Cu prefers the site of V to that of Pt by 0.42 eV where the host is grown poorest in V, and the site of Pt to that of V by 0.02 eV where it is poorest in Pt. None of the compounds of Cu that were calculated would form first in that growth, so the heat at saturation is the same. The higher the heat at saturation, the less dissolves.", "With the Cu on V, relaxing moves the nearest atoms: 2 V by 0.10 Å outwards; 4 Pt by 0.01 Å outwards. The Cu stays on the site, and as nearest neighbours has 10 V at 2.50 to 2.91 Å and 4 Pt at 2.69 Å. By the cell's stress and the host's bulk modulus, each atom of Cu would shrink the crystal by 1.4 Å³, or 10% of a mean atom's volume. The Cu has next to no moment.", "On Pt the Cu would change the volume by −3.1 Å³, and has 12 V at 2.65 Å.", "No site between the atoms was calculated. Each cell was relaxed again after the Cu had been pushed 0.3 Å off its place, so that no symmetry could hold it. That relaxation gained 0.04 eV for the lone Cu on V, but a later run or check failed there, so the results above leave that out. A lower form may still have been missed. Zero-point motion and the entropy of vibrations are left out."]}, "run_times": {"this_property": ["Choice of a supercell: 3 s on 16 vCPUs (AMD EPYC).", "r²SCAN single point (8 atoms, 1,536 k-points, spin-polarised): 32 s on 16 vCPUs (AMD EPYC).", "r²SCAN single point, 13 runs (spin-polarised): from 31 s (8 atoms, 1,536 k-points) to 20 min (64 atoms, 192 k-points) on 16 vCPUs, summing to 74 min.", "r²SCAN single point (64 atoms, 192 k-points, spin-polarised): 28 min on 32 vCPUs (Intel Xeon).", "r²SCAN relaxation in a fixed cell, 10 runs (64 atoms, 3×3×3 k-mesh, spin-polarised): from 3.5 min (4 steps) to 32 min (8 steps) on 16 vCPUs, summing to 95 min.", "Together these used 60 vCPU-hours.", "Its runs, timed or not, include those on the perfect crystal, but not any shared ones behind its elements' energies and its competing phases."]}}